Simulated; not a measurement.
{"formula": "TlPa(BO3)2", "space_group": "C2/c", "property": "Bader charges", "method": {"name": "r²SCAN, with Bader's analysis of the density", "program": "our DFT code", "known_error": "In our tests on over 100 crystals, our DFT code's and VASP's mean charges of an element differed by 0.01 e in the median, and by about 0.3 e at most, in perchlorates, where our DFT code's match a calculation with all the electrons."}, "notes": ["A Bader charge is not an oxidation state: in a salt it's usually smaller, and in an alloy it also counts how the atoms share the space.", "Our own script averages the atoms' charges, and gives any maximum of the density on a bond between two like atoms of a non-metal or metalloid to those atoms.", "The values leave out spin–orbit coupling.", "The remaining notes are on the crystal's structure and ground state.", "Few compounds of Pa have been made, so a missing competing phase is likelier than usual.", "Where empty 5f levels set the gap, that in r²SCAN can be far narrower than a hybrid functional's, and we haven't tested it against measurement.", "With spin–orbit coupling a gap in r²SCAN is usually too narrow, so it needn't be nearer the real one than the gap without."], "values": {"mean_charges_e": {"Tl": 0.83, "Pa": 3.11, "B": 2.42, "O": -1.46}, "mean_basin_volumes_Å3": {"Tl": 29.8, "Pa": 16.0, "B": 1.7, "O": 16.6}}, "structure": {"cell": {"a": 8.77, "b": 10.065, "c": 6.974, "beta": 104.6}, "sites": [["Tl", "4e", 0, 0.1041, 0.25], ["Pa", "4e", 0, 0.6747, 0.25], ["B", "8f", 0.2018, 0.3929, 0.2073], ["O", "8f", 0.0902, 0.3227, 0.0695], ["O", "8f", 0.1591, 0.1674, 0.7], ["O", "8f", 0.1744, 0.4772, 0.7479]], "relaxed_in": "r²SCAN", "starting_structure": "a calculated one from the Alexandria database"}, "ground_state": {"method": "r²SCAN", "program": "our DFT code", "energy_above_hull_meV_per_atom": 42, "magnetic_order": "none"}, "run_times": {"this_property": ["Our DFT code, r²SCAN single point with Bader charges (20 atoms, 147 k-points): 9 s on 16 vCPUs (AMD EPYC)."]}}